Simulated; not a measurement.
{"formula": "LaNi4Pd8", "space_group": "I4/mmm", "property": "magnetic ground state among collinear orders", "method": {"name": "r²SCAN", "program": "dft", "known_error": "On metals of V to Ni other than oxides and halides in our tests, it told rightly whether a magnet has a net moment or is an antiferromagnet in 82 of 96, made strong magnets' net moments 14% too large on average, and gave moments to 13 of 22 that have no magnetic order. Its competing phases and elements may have used any of our builds. Put on one zero, their energies agreed within 0.13 meV per atom in nine of ten, but about one magnetic run in fifty ended in another state."}, "notes": ["The moments are spins alone, and a site's is that within a sphere whose radius is about 0.4 of its atom's shortest bond.", "A label such as Pd1 counts that element's sites, in the structure's order.", "Moments that are too large can reverse the polarisation's sign, as they do in iron.", "In our tests r²SCAN made most magnetic metals' net moments too large, a few by over half. A weak moment can be several times too large, and even a large one may not be real."], "caution": "Some of these results are doubtful; see the notes after them.", "structure": {"cell": {"a": 8.823, "c": 5.015}, "sites": [["La", "2a", 0, 0, 0], ["Ni", "8f", 0.25, 0.25, 0.25], ["Pd", "8i", 0.3469, 0, 0], ["Pd", "8j", 0.278, 0.5, 0]], "relaxed_in": "r²SCAN", "starting_structure": "a calculated one from the Alexandria database"}, "values": {"magnetic_order": "ferromagnetic", "kind_of_order_is_decided_in_this_method": true, "net_moment_μB_per_formula_unit": 4.63, "magnetisation_T": 0.28, "site_moments_μB": {"La": -0.06, "Ni": 0.96, "Pd1": 0.15, "Pd2": 0.18}, "spin_polarisation_at_fermi_level_percent": -66, "list_of_orders": [{"order": "parallel spins", "energy_meV_per_magnetic_atom": 0}, {"order": "spins opposed in none of the Ni–Ni pairs at 2.51 Å, half at 4.41 Å and half at 6.24 Å", "energy_meV_per_magnetic_atom": 27}, {"order": "spins opposed in none of the Ni–Ni pairs at 2.51 Å, 1/4 at 4.41 Å and half at 6.24 Å", "energy_meV_per_magnetic_atom": 31}, {"order": "spins opposed in none of the Ni–Ni pairs at 2.51 Å, half at 4.41 Å and all at 6.24 Å", "energy_meV_per_magnetic_atom": 40}, {"order": "spins opposed in all of the Ni–Ni pairs at 2.51 Å, all at 4.41 Å and none at 6.24 Å", "energy_meV_per_magnetic_atom": 101}]}, "ground_state": {"method": "r²SCAN", "program": "dft", "energy_above_hull_meV_per_atom": 27}, "notes_on_the_results": {"notes": ["By their coarse meshes of k-points, the list's energies can be several meV off.", "The polarisation is averaged over about 0.1 eV, and is negative since it favours the minority spin.", "This is the lowest state found from 12 collinear starts. The list's distances and energies, per Ni, are from rougher runs with fewer k-points, on the structure relaxed from parallel spins. With the two compared states relaxed and with the full k-points, the best other state of short period (spins opposed in none of the pairs at 2.51 Å, half at 4.41 Å and all at 6.24 Å) lies 37 meV per Ni higher. An order that turns over less often, as with two layers up and two down, or unevenly, as with one spin in four, lies closer to parallel spins, at +18.9 meV per Ni with the full k-points, but isn't counted as the best other state. At least one more order whose period is longer than the shortest in its direction lies closer too, and isn't counted either. The list leaves out further states, from +44 up."]}}